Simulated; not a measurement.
{"formula": "BaTiSe3", "space_group": "Cmc2_1", "property": "orbital make-up of the electronic states", "method": {"name": "r²SCAN+rVV10, with Löwdin's projections of the states", "program": "our DFT code", "known_error": "In our tests on 61 crystals, our DFT code and VASP agreed within 0.05 eV on a centre and 1 point on a share nine times in ten, but another choice of orbitals often changes a share by 10 to 60% of itself, and typically moves a centre by 0.1 eV, or by 0.3 for an early metal's d and 0.7 for a metal's p."}, "notes": ["Our DFT code projects the states on free atoms' orbitals, made orthogonal by Löwdin's method, and our own script averages over energy, so counts and shares are approximate.", "A shell's centre is the mean energy of the middle 80% of its filled states, over all its element's atoms, and its marks are the means around their 10% and 90% points. Its count includes its share of the bonds, so a formally empty shell has one too.", "Energies are from the Fermi level, and states are counted down to −17 eV. A shell may have gaps between its marks, so its centre is a mean and needn't be a level. Weight in a distant band can pull a mark far out, and the centre too.", "Densities of states are of both spins, and are converged to about 5%, except beside narrow peaks and in dips. Those at the Fermi level are averaged over about 0.1 eV, so beside a steep edge they take in its tail.", "The rest of the states lies in shells that aren't named, such as most elements' outer s, or in no orbital, as between the atoms. Most metals' empty p shells aren't projected on, so their neighbours' counts and shares take in part of that weight.", "The empty d shell of Ba is projected on for the shares, and not for the counts.", "The d shell of Ba is wide enough to take in part of the neighbours' states, so its weight at the Fermi level can be too high.", "These states are calculated without spin–orbit coupling, which would split Ba 5p and Se 4p."], "caution": "The crystal's structure or ground state is in some doubt; see the notes after the results.", "structure": {"cell": {"a": 7.041, "b": 12.197, "c": 6.011}, "sites": [["Ba", "4a", 0, 0.1627, 0], ["Ti", "4a", 0, 0.4764, 0.238], ["Se", "4a", 0, 0.332, 0.5171], ["Se", "8b", 0.2477, 0.0865, 0.4908]], "relaxed_in": "r²SCAN+rVV10", "starting_structure": "a calculated one from the Open Quantum Materials Database"}, "values": {"filled_shells": {"Ba 5p": {"electrons_per_atom": 6.0, "centre_eV": -13.4, "lower_mark_eV": -13.9, "upper_mark_eV": -12.6}, "Ti 3d": {"electrons_per_atom": 2.7, "centre_eV": -2.79, "lower_mark_eV": null, "upper_mark_eV": -1.1}, "Se 4p": {"electrons_per_atom": 4.8, "centre_eV": -2.67, "lower_mark_eV": -4.3, "upper_mark_eV": -0.8}}, "states_at_the_fermi_level_per_eV_per_atom": 0.054, "mean_states_per_eV_per_atom_in_ranges_from_the_fermi_level": {"−1.5 to 0 eV": 0.5, "−0.3 to 0 eV": 0.061, "0 to 0.3 eV": 0.097, "0 to 1.5 eV": 0.56}, "shares_at_the_fermi_level_percent": {"Se 4p": 57, "Ti 3d": 38, "Ba 5d": 2, "the rest": 2}, "states_at_the_fermi_level_per_eV_per_atom_of_its_element": {"Ba 5d": 0.007, "Ti 3d": 0.1, "Se 4p": 0.051}}, "ground_state": {"method": "r²SCAN+rVV10", "program": "our DFT code", "energy_above_hull_meV_per_atom": 0, "magnetic_order": "none"}, "notes_on_the_results": {"notes": ["Part of Ti 3d lies far down, among the s bands, which pull its lower mark down to −6.9 eV, so that isn't given as a value.", "Within 1.5 eV of the Fermi level the density of states, per eV and atom and averaged over about 0.1 eV, is highest (1.77) at +1.25 eV. Within 1.5 eV of the Fermi level it is lowest (0.040) at −0.05 eV.", "The remaining notes are on the crystal's structure and ground state.", "The ground state's bands, in r²SCAN+rVV10, touch or overlap only slightly, and that functional can close a real gap."]}, "run_times": {"this_property": ["Our DFT code, r²SCAN+rVV10 single point with density of states, 2 runs (10 atoms, 6×6×6 k-mesh, 11×11×11 k-mesh for the density of states): 79 to 81 s each on 16 vCPUs (Intel Xeon).", "Of these, the runs added for the analysis of the shells (methods run: r²SCAN+rVV10) used 21 vCPU-minutes.", "Of these, the runs added for the analysis of the Fermi level (methods run: r²SCAN+rVV10) used 22 vCPU-minutes.", "A calculation may also rest on runs that weren't added for it."]}}